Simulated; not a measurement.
{"formula": "Ba2CaCu3O6", "space_group": "P4/mmm", "property": "plasma frequency and Fermi velocity", "method": {"name": "r²SCAN+U (U = 3 eV on Cu)", "program": "The DFT code and BoltzTraP2 26.3.1", "known_error": "In our tests on 28 metals, its plasma frequencies missed the measured ones by 13% in the median and were mostly too high, most of all in the magnets Fe and FeSn, at 1.7 and 2.6 times the measured."}, "notes": ["BoltzTraP2 interpolated the bands from 975 irreducible k-points. The sums over the Fermi surface are at 300 K, without spin–orbit coupling. The plasma frequency is Drude's, unscreened. All electrons are taken to have one mean free path λ, which isn't calculated. Correlations that make electrons heavier are left out.", "These figures depend on the U, and this method can leave a real Mott insulator metallic.", "These are the figures of the magnetic order that is given, and can change much with that order.", "The remaining notes are on the crystal's structure and ground state.", "r²SCAN+U can choose the wrong magnetic order, or give one to a crystal that really has none."], "caution": "Some of these results are doubtful; see the notes after them.", "values": {"plasma_frequency_eV": 2.09, "rms_fermi_velocity_1e5_m_per_s": 2.5, "resistivity_times_mean_free_path_1e-16_ohm_m2": 32.9, "lowest_plasma_frequency_eV": 0.17, "highest_plasma_frequency_eV": 2.55, "resistivity_times_mean_free_path_along_best_axis_1e-16_ohm_m2": 22.0, "resistivity_times_mean_free_path_along_worst_axis_1e-16_ohm_m2": null}, "structure": {"cell": {"a": 3.838, "c": 12.098}, "sites": [["Ba", "2g", 0, 0, 0.2951], ["Ca", "1a", 0, 0, 0], ["Cu", "1d", 0.5, 0.5, 0.5], ["Cu", "2h", 0.5, 0.5, 0.1297], ["O", "2h", 0.5, 0.5, 0.3537], ["O", "4i", 0, 0.5, 0.1279]], "relaxed_in": "r²SCAN+U (U = 3 eV on Cu)", "starting_structure": "a calculated one, made by putting other elements into a structure from the Materials Project or the Crystallography Open Database and relaxing it with the learned potential PET-OMat"}, "ground_state": {"method": "r²SCAN+U", "program": "dft", "energy_above_hull_meV_per_atom": 48, "magnetic_order": "antiferromagnetic", "kind_of_order_is_decided_in_this_method": false}, "notes_on_the_results": {"notes": ["The plasma frequency is 2.55 eV in the ab plane and 0.17 along c, with a root mean square of 2.09. On their own k-mesh, these sums have 0.40 states per eV and atom at the Fermi level.", "The resistivity times λ is 22.0 × 10⁻¹⁶ Ω m² in the ab plane and 4700 along c, with a harmonic mean of 32.9. A product of over 999 isn't given as a value, since it is only rough, and the k-mesh's noise can make it far too low.", "A plasma frequency under 0.2 eV may be mostly the k-mesh's noise.", "The remaining notes are on the crystal's structure and ground state.", "The magnetic order is undecided, since the lowest states are too close to rank with confidence.", "The ground state's Fermi level lies about 0.4 eV below a gap of about 0.6 eV, with 2 holes between them for every 24 atoms.", "The crystal comes out as a metal with its U, which suits insulators: a U favours moments, and an order of charges or orbitals that would open a gap can be missed."]}, "run_times": {"this_property": ["r²SCAN+U single point with band energies, 12 runs (24 atoms, 256 k-points, spin-polarised): from 32 s (bands at 30 k-points) to 2.3 min (bands at 320 k-points) on 16 vCPUs (AMD EPYC), summing to 19 min.", "BoltzTraP2, band interpolation and Boltzmann transport, 5 runs (24 atoms, 12 bands): from 4 s (30 irreducible k-points) to 13 s (975 irreducible k-points) on 4 vCPUs (AMD EPYC), summing to 32 s.", "Together these used 5.0 vCPU-hours."]}}